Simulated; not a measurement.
{"formula": "KTlGa2Cl8", "space_group": "R-3", "property": "orbital make-up of the electronic states", "method": {"name": "r²SCAN+rVV10, with Löwdin's projections of the states", "program": "our DFT code", "known_error": "In our tests on 61 crystals, our DFT code and VASP agreed within 0.05 eV on a centre and 1 point on a share nine times in ten, but another choice of orbitals often changes a share by 10 to 60% of itself, and typically moves a centre by 0.1 eV, or by 0.3 for an early metal's d and 0.7 for a metal's p."}, "notes": ["Our DFT code projects the states on free atoms' orbitals, made orthogonal by Löwdin's method, and our own script averages over energy, so counts and shares are approximate.", "A shell's centre is the mean energy of the middle 80% of its filled states, over all its element's atoms, and its marks are the means around their 10% and 90% points. Its count includes its share of the bonds, so a formally empty shell has one too.", "Energies are from the valence-band top, and states are counted down to −17 eV. A shell may have gaps between its marks, so its centre is a mean and needn't be a level. Weight in a distant band can pull a mark far out, and the centre too.", "The shares of the highest filled and the lowest empty state are means over any states that are degenerate with them. Those within 0.3 eV can differ, since a flatter band nearby can outweigh that state.", "The rest of the states lies in shells that aren't named, such as most elements' outer s, or in no orbital, as between the atoms. Most metals' empty p shells aren't projected on, so their neighbours' counts and shares take in part of that weight.", "These states are calculated without spin–orbit coupling, which would split Tl 6p.", "The remaining notes are on the crystal's structure and ground state.", "Without spin–orbit coupling, the gap in r²SCAN+rVV10 of a halide of Tl or Pb is typically about 10% too narrow.", "With spin–orbit coupling a gap in r²SCAN+rVV10 is usually too narrow, so it needn't be nearer the real one than the gap without."], "values": {"filled_shells": {"K 3p": {"electrons_per_atom": 6.0, "centre_eV": -11.09, "lower_mark_eV": -11.1, "upper_mark_eV": -11.1}, "Tl 6s": {"electrons_per_atom": 2.0, "centre_eV": -2.27, "lower_mark_eV": -3.3, "upper_mark_eV": -0.1}, "Tl 6p": {"electrons_per_atom": 0.6, "centre_eV": null, "lower_mark_eV": null, "upper_mark_eV": -0.7}, "Ga 4s": {"electrons_per_atom": 0.8, "centre_eV": -7.39, "lower_mark_eV": -14.2, "upper_mark_eV": -4.8}, "Ga 4p": {"electrons_per_atom": 1.5, "centre_eV": null, "lower_mark_eV": null, "upper_mark_eV": -1.9}, "Cl 3p": {"electrons_per_atom": 5.4, "centre_eV": -1.15, "lower_mark_eV": -3.2, "upper_mark_eV": -0.2}}, "shares_within_0.3_eV_of_the_valence_band_top_percent": {"Cl 3p": 94, "Tl 6s": 5, "the rest": 1}, "shares_within_0.3_eV_of_the_conduction_band_bottom_percent": {"Ga 4s": 33, "Cl 3p": 24, "Tl 6p": 16, "Ga 4p": 1, "the rest": 26}, "shares_of_the_highest_filled_state_percent": {"Cl 3p": 88, "Tl 6s": 11, "the rest": 1}, "shares_of_the_lowest_empty_state_percent": {"Ga 4s": 38, "Cl 3p": 24, "Tl 6s": 1, "the rest": 37}}, "structure": {"cell": {"a": 6.613, "c": 26.874}, "sites": [["K", "3a", 0, 0, 0], ["Tl", "3b", 0, 0, 0.5], ["Ga", "6c", 0, 0, 0.2409], ["Cl", "6c", 0, 0, 0.1601], ["Cl", "18f", -0.0056, 0.3945, 0.935]], "relaxed_in": "r²SCAN+rVV10", "starting_structure": "a calculated one from the Alexandria database"}, "ground_state": {"method": "r²SCAN+rVV10", "program": "our DFT code", "energy_above_hull_meV_per_atom": 7, "magnetic_order": "none"}, "notes_on_the_results": {"notes": ["Part of Tl 6p lies far down, among the s bands, which pull its lower mark down to −14.2 eV, and can pull its centre too, which comes out at −3.68 eV, so neither is given as a value.", "Part of Ga 4p lies far down, among the s bands, which pull its lower mark down to −14.3 eV, and can pull its centre too, which comes out at −6.53 eV, so neither is given as a value.", "The highest energy at which K 3p holds most of the states is −11.07 eV, and the next band begins 2.15 eV above that."]}, "run_times": {"this_property": ["Our DFT code, r²SCAN+rVV10 single point with density of states (12 atoms, 5×5×5 k-mesh, 10×10×10 k-mesh for the density of states): 22 s on 16 vCPUs (Intel Xeon)."]}}